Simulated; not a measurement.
{"formula": "Sr4RuNbO8", "space_group": "Cmmm", "property": "band gap and magnetic moments under pressure", "method": {"name": "r²SCAN, from cells of slightly less and more volume with the shape and atoms relaxed, at 0 K", "program": "dft", "known_error": "In our tests of r²SCAN on nine mostly stiff crystals without moments, the gap's dE/d ln V was on average 1.0 eV from the measured one and its dE/dP 7 meV per GPa, though a soft crystal's error per GPa can be many times that, and those tests say nothing of a magnet's slopes."}, "notes": ["The remaining notes are on the crystal's structure and ground state.", "r²SCAN can choose the wrong magnetic order, or give one to a crystal that really has none."], "caution": "Some of these results are doubtful; see the notes after them.", "values": {"gap_slope_with_pressure_meV_per_GPa": -20.2, "gap_slope_with_log_volume_eV": 2.82, "least_direct_gap_slope_with_log_volume_eV": 2.67, "log_moment_slope_with_log_volume": 0.19, "hydrostatic_bulk_modulus_GPa": 140}, "structure": {"cell": {"a": 5.64, "b": 12.631, "c": 5.565}, "sites": [["Sr", "4i", 0, 0.3532, 0], ["Sr", "4j", 0, 0.1437, 0.5], ["Ru", "2a", 0, 0, 0], ["Nb", "2c", 0.5, 0, 0.5], ["O", "4i", 0, 0.163, 0], ["O", "4j", 0, 0.3387, 0.5], ["O", "8o", 0.2545, 0, 0.2529]], "relaxed_in": "r²SCAN", "starting_structure": "a calculated one, made by putting other elements into a structure from the Materials Project or the Crystallography Open Database and relaxing it with the learned potential PET-OMat"}, "ground_state": {"method": "r²SCAN", "program": "dft", "energy_above_hull_meV_per_atom": 13, "band_gap_eV": 0.14, "magnetic_order": "antiferromagnetic"}, "notes_on_the_results": {"notes": ["With 1% less and more volume (steps of 0.01 in ln V), and the shape and atoms relaxed, in the same magnetic order, the pressure changes by +1.43 and −1.36 GPa, which is a bulk modulus of 140 GPa. Each 1% of volume changes a by 0.31%, b by 0.35% and c by 0.33%.", "The r²SCAN gap changes by −28 meV when squeezed and by +28 meV when stretched, so dE/d ln V is 2.82 eV and dE/dP is −20.2 meV per GPa.", "The least direct gap changes by −27 meV when squeezed and by +27 meV when stretched, so its dE/d ln V is 2.67 eV and its dE/dP is −19.2 meV per GPa.", "The integral of the spin density's size, which is 0.08 μB per atom, changes by −0.20% when squeezed and by +0.19% when stretched, so d ln m/d ln V is 0.19.", "Its elastic constants didn't settle whether the structure is mechanically stable, and these results are for it with its symmetry kept.", "The remaining notes are on the crystal's structure and ground state.", "Without a U, the gap in r²SCAN of a compound with moments on an open d shell can be several times too narrow.", "The ground state leaves out spin–orbit coupling, which is strong on Ru, and can change or remove the moments, and with them the order and any gap."]}, "run_times": {"this_property": ["r²SCAN relaxation in a fixed cell, 6 runs (28 atoms, 100 k-points, spin-polarised): from 28 s (1 step) to 60 s (5 steps) on 16 vCPUs (AMD EPYC), summing to 3.9 min.", "r²SCAN single point with band energies, 3 runs (28 atoms, 100 k-points, bands at 95 k-points, spin-polarised): 37 to 53 s each on 16 vCPUs (AMD EPYC), summing to 2.4 min.", "Together these used 99 vCPU-minutes."]}}